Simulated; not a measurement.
{"formula": "CaZn3Al2", "space_group": "P6/mmm", "property": "Bader charges", "method": {"name": "r²SCAN, with Bader's analysis of the density", "program": "our DFT code", "known_error": "In our tests on over 100 crystals, our DFT code's and VASP's mean charges of an element differed by 0.01 e in the median, and by about 0.3 e at most, in perchlorates, where our DFT code's match a calculation with all the electrons."}, "notes": ["A Bader charge is not an oxidation state: in a salt it's usually smaller, and in an alloy it also counts how the atoms share the space.", "Our own script averages the atoms' charges, and gives any maximum of the density on a bond between two like atoms of a non-metal or metalloid to those atoms.", "Electrons between the atoms, as in an electride, count as an atom's unless the density has a maximum there."], "values": {"mean_charges_e": {"Ca": 1.33, "Zn": -0.92, "Al": 0.71}, "mean_basin_volumes_Å3": {"Ca": 14.5, "Zn": 21.6, "Al": 13.8}}, "structure": {"cell": {"a": 5.463, "c": 4.138}, "sites": [["Ca", "1a", 0, 0, 0], ["Zn", "3g", 0.5, 0, 0.5], ["Al", "2c", "1/3", "2/3", 0]], "relaxed_in": "r²SCAN", "starting_structure": "a calculated one from the Alexandria database"}, "ground_state": {"method": "r²SCAN", "program": "our DFT code", "energy_above_hull_meV_per_atom": 92, "magnetic_order": "none"}, "run_times": {"this_property": ["Our DFT code, r²SCAN single point with Bader charges (6 atoms, 972 k-points): 21 s on 4 vCPUs (Intel Xeon)."]}}